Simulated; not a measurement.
{"material": "amorphous Sm₀.₆Ga₀.₄O₁.₅ on 4H-SiC", "family": "amorphous insulators on GaN and silicon carbide", "design": {"channel": "4H-SiC", "host": "Sm", "guest": "Ga", "share": 0.4, "nitrogen": 0}, "what": "one periodic stack of amorphous Sm₀.₆Ga₀.₄O₁.₅ and 4H-SiC(0001), with two interfaces", "formula": "Ga16Sm24C120H24O72Si120", "method": "Quenched from the melt with the learned potential PET-MAD, and partly relaxed in r²SCAN (our DFT code) with the channel's inner planes held. The barriers use this stack's line-up, HSE06 edges for the channel, and dielectric-dependent PBE0 edges for the vibrating glass. The channel is two mirrored halves, whose backs are capped with hydrogen and face each other across a gap.", "check_against_measurements": {"summary": "Barriers for holes were compared with 18 photoemission values from three groups, mostly of simple oxides on GaN. A change of insulator within one group's values was 0.63 eV off, against 1.03 eV for predicting no change, but among the metal oxides alone it was hardly better than predicting no change. Barriers for electrons failed the same check (1.6 eV off, no better than no change), and oxynitrides, the interface's own dipole and the other properties are unchecked.", "properties": {"barrier for holes": {"bar": "missed, with an error in a change of 0.63 eV, where 0.5 was allowed and predicting no change gives 1.03", "least_change_taken_as_resolved": "0.65 eV"}}, "failed": {"barrier for electrons": "an error in a change of 1.63 eV, against a bar of 0.50 and 1.60 for predicting no change"}}, "known_limit": "Against 12 measured cases on GaN and SiC, ten of this method's conduction edges were within about 0.8 eV, as often high as low. MgO's was about 3 eV too low, and that of an oxide of Al and Ti 1.5 eV too high. So a change in the barrier for electrons between insulators was no better than predicting none. Where our DFT code holds a lanthanide's 4f shell in the core, it uses pslibrary's PAW files with an added f projector. That projector was set by agreement with VASP, so a repeat in VASP isn't wholly independent.", "caveats": ["The learned potential treated Sm as Y. DFT has Sm with its 4f shell in the core, so the edges leave out any 4f levels.", "By our own rule, a cell is partly crystallised if its cations' strongest Bragg peak is over half a perfect crystal's. Glassy ones have 0.15 to 0.4 of it, and some lie between.", "The hybrid's gaps of these glasses can miss those of real films by about 2 eV either way. Silica's is 9.9 eV against a measured 8.9 (Afanas'ev and Stesmans, 2000), and MgO's barriers on GaN are 2.3 eV for holes and 0.1 for electrons, against a measured 1.2 and 2.8 (Supardan and colleagues, 2019)."], "quench_ps": 13.8, "partly_crystallised": false, "strongest_bragg_peak_of_the_cations": 0.234, "barriers_ev": {"electrons": -1.022, "holes": 3.191}, "r2scan_gap_at_one_k_point_ev": 0.355, "largest_force_left_ev_angstrom": 1.077, "structure_from_learned_potential": {"lattice_angstrom": [[9.228, 5.328, 0.0], [-9.228, 5.328, 0.0], [0.0, 0.0, 45.957]], "sites_fractional": [["Si", 0.9996, 0.5002, 0.5973], ["Si", 0.1641, 0.8351, 0.596], ["Si", 0.9972, 0.0015, 0.5965], ["Si", 0.1704, 0.334, 0.5967], ["Si", 0.3303, 0.6666, 0.5974], ["Si", 0.3304, 0.1652, 0.5956], ["Si", 0.5003, 0.5027, 0.5967], ["Si", 0.6621, 0.8357, 0.5985], ["Si", 0.5029, 0.0061, 0.5977], ["Si", 0.6644, 0.3369, 0.596], ["Si", 0.8348, 0.6661, 0.5953], ["Si", 0.8355, 0.1735, 0.5988], ["C", 0.1647, 0.6681, 0.583], ["C", 0.3338, 0.0004, 0.5828], ["C", 0.1651, 0.1663, 0.5819], ["C", 0.334, 0.5023, 0.5826], ["C", 0.4982, 0.8358, 0.5834], ["C", 0.4962, 0.3341, 0.5823], ["C", 0.6671, 0.6703, 0.5832], ["C", 0.8301, 0.0024, 0.5843], ["C", 0.6684, 0.17, 0.5829], ["C", 0.8341, 0.5, 0.5819], ["C", 0.9992, 0.8356, 0.5819], ["C", 0.0026, 0.3351, 0.5833], ["Si", 0.1662, 0.6667, 0.542], ["Si", 0.3337, 0.9999, 0.5418], ["Si", 0.1663, 0.1666, 0.5415], ["Si", 0.3334, 0.5004, 0.5419], ["Si", 0.4998, 0.8339, 0.5423], ["Si", 0.4991, 0.3334, 0.5416], ["Si", 0.6665, 0.6676, 0.5421], ["Si", 0.8323, 0.0005, 0.5425], ["Si", 0.6672, 0.167, 0.5421], ["Si", 0.8338, 0.4997, 0.5415], ["Si", 0.9999, 0.8338, 0.5414], ["Si", 0.0001, 0.3334, 0.5422], ["C", 0.1667, 0.5, 0.5279], ["C", 0.3333, 0.8333, 0.5279], ["C", 0.1667, 1.0, 0.5279], ["C", 0.3333, 0.3333, 0.5279], ["C", 0.5, 0.6667, 0.5279], ["C", 0.5, 0.1667, 0.5279], ["C", 0.6667, 0.5, 0.5279], ["C", 0.8333, 0.8333, 0.5279], ["C", 0.6667, 1.0, 0.5279], ["C", 0.8333, 0.3333, 0.5279], ["C", 0.0, 0.6667, 0.5279], ["C", 0.0, 0.1667, 0.5279], ["Si", 0.1667, 0.5, 0.4867], ["Si", 0.3333, 0.8333, 0.4867], ["Si", 0.1667, 1.0, 0.4867], ["Si", 0.3333, 0.3333, 0.4867], ["Si", 0.5, 0.6667, 0.4867], ["Si", 0.5, 0.1667, 0.4867], ["Si", 0.6667, 0.5, 0.4867], ["Si", 0.8333, 0.8333, 0.4867], ["Si", 0.6667, 1.0, 0.4867], ["Si", 0.8333, 0.3333, 0.4867], ["Si", 0.0, 0.6667, 0.4867], ["Si", 0.0, 0.1667, 0.4867], ["C", 0.1667, 0.6667, 0.473], ["C", 0.3333, 0.0, 0.473], ["C", 0.1667, 0.1667, 0.473], ["C", 0.3333, 0.5, 0.473], ["C", 0.5, 0.8333, 0.473], ["C", 0.5, 0.3333, 0.473], ["C", 0.6667, 0.6667, 0.473], ["C", 0.8333, 0.0, 0.473], ["C", 0.6667, 0.1667, 0.473], ["C", 0.8333, 0.5, 0.473], ["C", 0.0, 0.8333, 0.473], ["C", 0.0, 0.3333, 0.473], ["Si", 0.1667, 0.6667, 0.4319], ["Si", 0.3333, 0.0, 0.4319], ["Si", 0.1667, 0.1667, 0.4319], ["Si", 0.3333, 0.5, 0.4319], ["Si", 0.5, 0.8333, 0.4319], ["Si", 0.5, 0.3333, 0.4319], ["Si", 0.6667, 0.6667, 0.4319], ["Si", 0.8333, 0.0, 0.4319], ["Si", 0.6667, 0.1667, 0.4319], ["Si", 0.8333, 0.5, 0.4319], ["Si", 0.0, 0.8333, 0.4319], ["Si", 0.0, 0.3333, 0.4319], ["C", 1.0, 0.5, 0.4184], ["C", 0.1667, 0.8333, 0.4184], ["C", 0.0, 0.0, 0.4184], ["C", 0.1667, 0.3333, 0.4184], ["C", 0.3333, 0.6667, 0.4184], ["C", 0.3333, 0.1667, 0.4184], ["C", 0.5, 0.5, 0.4184], ["C", 0.6667, 0.8333, 0.4184], ["C", 0.5, 1.0, 0.4184], ["C", 0.6667, 0.3333, 0.4184], ["C", 0.8333, 0.6667, 0.4184], ["C", 0.8333, 0.1667, 0.4184], ["Si", 1.0, 0.5, 0.3772], ["Si", 0.1667, 0.8333, 0.3772], ["Si", 0.0, 0.0, 0.3772], ["Si", 0.1667, 0.3333, 0.3772], ["Si", 0.3333, 0.6667, 0.3772], ["Si", 0.3333, 0.1667, 0.3772], ["Si", 0.5, 0.5, 0.3772], ["Si", 0.6667, 0.8333, 0.3772], ["Si", 0.5, 1.0, 0.3772], ["Si", 0.6667, 0.3333, 0.3772], ["Si", 0.8333, 0.6667, 0.3772], ["Si", 0.8333, 0.1667, 0.3772], ["C", 0.1667, 0.6667, 0.3634], ["C", 0.3333, 0.0, 0.3634], ["C", 0.1667, 0.1667, 0.3634], ["C", 0.3333, 0.5, 0.3634], ["C", 0.5, 0.8333, 0.3634], ["C", 0.5, 0.3333, 0.3634], ["C", 0.6667, 0.6667, 0.3634], ["C", 0.8333, 0.0, 0.3634], ["C", 0.6667, 0.1667, 0.3634], ["C", 0.8333, 0.5, 0.3634], ["C", 0.0, 0.8333, 0.3634], ["C", 0.0, 0.3333, 0.3634], ["H", 0.1667, 0.6667, 0.3401], ["H", 0.3333, 0.0, 0.3401], ["H", 0.1667, 0.1667, 0.3401], ["H", 0.3333, 0.5, 0.3401], ["H", 0.5, 0.8333, 0.3401], ["H", 0.5, 0.3333, 0.3401], ["H", 0.6667, 0.6667, 0.3401], ["H", 0.8333, 0.0, 0.3401], ["H", 0.6667, 0.1667, 0.3401], ["H", 0.8333, 0.5, 0.3401], ["H", 0.0, 0.8333, 0.3401], ["H", 0.0, 0.3333, 0.3401], ["Si", 0.0014, 0.5016, 0.9987], ["Si", 0.1637, 0.8358, 0.0009], ["Si", 0.002, 0.0049, 0.9997], ["Si", 0.1688, 0.3333, 0.9987], ["Si", 0.3321, 0.666, 0.0009], ["Si", 0.3361, 0.1691, 0.9991], ["Si", 0.5042, 0.5009, 0.001], ["Si", 0.6683, 0.8319, 0.9982], ["Si", 0.4981, 0.9996, 0.0002], ["Si", 0.6683, 0.3375, 0.0007], ["Si", 0.8356, 0.668, 0.9997], ["Si", 0.8289, 0.1674, 0.9989], ["C", 0.1669, 0.6682, 0.0138], ["C", 0.3336, 0.0011, 0.0139], ["C", 0.1689, 0.1691, 0.0136], ["C", 0.3341, 0.4999, 0.0138], ["C", 0.5013, 0.8334, 0.0129], ["C", 0.501, 0.3345, 0.0143], ["C", 0.6689, 0.6685, 0.0137], ["C", 0.8318, 0.0015, 0.0127], ["C", 0.665, 0.1671, 0.0139], ["C", 0.8361, 0.5022, 0.014], ["C", 0.9981, 0.8364, 0.0143], ["C", 0.9997, 0.3324, 0.012], ["Si", 0.1665, 0.6667, 0.0547], ["Si", 0.3335, 0.0004, 0.0547], ["Si", 0.1671, 0.1672, 0.0544], ["Si", 0.3332, 0.4995, 0.0547], ["Si", 0.5005, 0.8334, 0.0544], ["Si", 0.4999, 0.3334, 0.0549], ["Si", 0.6673, 0.6673, 0.0546], ["Si", 0.8329, 0.0002, 0.0541], ["Si", 0.6665, 0.1667, 0.0547], ["Si", 0.8341, 0.5006, 0.0546], ["Si", 0.9994, 0.8339, 0.0548], ["Si", 0.9998, 0.3329, 0.0539], ["C", 0.1667, 0.5, 0.0684], ["C", 0.3333, 0.8333, 0.0684], ["C", 0.1667, 1.0, 0.0684], ["C", 0.3333, 0.3333, 0.0684], ["C", 0.5, 0.6667, 0.0684], ["C", 0.5, 0.1667, 0.0684], ["C", 0.6667, 0.5, 0.0684], ["C", 0.8333, 0.8333, 0.0684], ["C", 0.6667, 1.0, 0.0684], ["C", 0.8333, 0.3333, 0.0684], ["C", 0.0, 0.6667, 0.0684], ["C", 0.0, 0.1667, 0.0684], ["Si", 0.1667, 0.5, 0.1096], ["Si", 0.3333, 0.8333, 0.1096], ["Si", 0.1667, 1.0, 0.1096], ["Si", 0.3333, 0.3333, 0.1096], ["Si", 0.5, 0.6667, 0.1096], ["Si", 0.5, 0.1667, 0.1096], ["Si", 0.6667, 0.5, 0.1096], ["Si", 0.8333, 0.8333, 0.1096], ["Si", 0.6667, 1.0, 0.1096], ["Si", 0.8333, 0.3333, 0.1096], ["Si", 0.0, 0.6667, 0.1096], ["Si", 0.0, 0.1667, 0.1096], ["C", 0.1667, 0.6667, 0.1233], ["C", 0.3333, 0.0, 0.1233], ["C", 0.1667, 0.1667, 0.1233], ["C", 0.3333, 0.5, 0.1233], ["C", 0.5, 0.8333, 0.1233], ["C", 0.5, 0.3333, 0.1233], ["C", 0.6667, 0.6667, 0.1233], ["C", 0.8333, 0.0, 0.1233], ["C", 0.6667, 0.1667, 0.1233], ["C", 0.8333, 0.5, 0.1233], ["C", 0.0, 0.8333, 0.1233], ["C", 0.0, 0.3333, 0.1233], ["Si", 0.1667, 0.6667, 0.1644], ["Si", 0.3333, 0.0, 0.1644], ["Si", 0.1667, 0.1667, 0.1644], ["Si", 0.3333, 0.5, 0.1644], ["Si", 0.5, 0.8333, 0.1644], ["Si", 0.5, 0.3333, 0.1644], ["Si", 0.6667, 0.6667, 0.1644], ["Si", 0.8333, 0.0, 0.1644], ["Si", 0.6667, 0.1667, 0.1644], ["Si", 0.8333, 0.5, 0.1644], ["Si", 0.0, 0.8333, 0.1644], ["Si", 0.0, 0.3333, 0.1644], ["C", 1.0, 0.5, 0.1779], ["C", 0.1667, 0.8333, 0.1779], ["C", 0.0, 0.0, 0.1779], ["C", 0.1667, 0.3333, 0.1779], ["C", 0.3333, 0.6667, 0.1779], ["C", 0.3333, 0.1667, 0.1779], ["C", 0.5, 0.5, 0.1779], ["C", 0.6667, 0.8333, 0.1779], ["C", 0.5, 1.0, 0.1779], ["C", 0.6667, 0.3333, 0.1779], ["C", 0.8333, 0.6667, 0.1779], ["C", 0.8333, 0.1667, 0.1779], ["Si", 1.0, 0.5, 0.2191], ["Si", 0.1667, 0.8333, 0.2191], ["Si", 0.0, 0.0, 0.2191], ["Si", 0.1667, 0.3333, 0.2191], ["Si", 0.3333, 0.6667, 0.2191], ["Si", 0.3333, 0.1667, 0.2191], ["Si", 0.5, 0.5, 0.2191], ["Si", 0.6667, 0.8333, 0.2191], ["Si", 0.5, 1.0, 0.2191], ["Si", 0.6667, 0.3333, 0.2191], ["Si", 0.8333, 0.6667, 0.2191], ["Si", 0.8333, 0.1667, 0.2191], ["C", 0.1667, 0.6667, 0.2329], ["C", 0.3333, 0.0, 0.2329], ["C", 0.1667, 0.1667, 0.2329], ["C", 0.3333, 0.5, 0.2329], ["C", 0.5, 0.8333, 0.2329], ["C", 0.5, 0.3333, 0.2329], ["C", 0.6667, 0.6667, 0.2329], ["C", 0.8333, 0.0, 0.2329], ["C", 0.6667, 0.1667, 0.2329], ["C", 0.8333, 0.5, 0.2329], ["C", 0.0, 0.8333, 0.2329], ["C", 0.0, 0.3333, 0.2329], ["H", 0.1667, 0.6667, 0.2562], ["H", 0.3333, 0.0, 0.2562], ["H", 0.1667, 0.1667, 0.2562], ["H", 0.3333, 0.5, 0.2562], ["H", 0.5, 0.8333, 0.2562], ["H", 0.5, 0.3333, 0.2562], ["H", 0.6667, 0.6667, 0.2562], ["H", 0.8333, 0.0, 0.2562], ["H", 0.6667, 0.1667, 0.2562], ["H", 0.8333, 0.5, 0.2562], ["H", 0.0, 0.8333, 0.2562], ["H", 0.0, 0.3333, 0.2562], ["O", 0.238, 0.8628, 0.9166], ["O", 0.9075, 0.8496, 0.9171], ["Sm", 0.3564, 0.2015, 0.8596], ["Sm", 0.4486, 0.8291, 0.6629], ["Ga", 0.2293, 0.6914, 0.7745], ["O", 0.5517, 0.2618, 0.7955], ["O", 0.22, 0.3563, 0.6919], ["Sm", 0.4494, 0.6318, 0.8671], ["Sm", 0.2683, 0.0118, 0.7878], ["O", 0.6648, 0.8468, 0.7889], ["O", 0.8402, 0.6595, 0.6303], ["O", 0.3371, 0.1675, 0.9643], ["Ga", 0.6754, 0.5521, 0.8467], ["Ga", 0.6288, 0.1462, 0.7894], ["O", 0.9022, 0.7937, 0.681], ["Sm", 0.914, 0.4517, 0.728], ["O", 0.0143, 0.9318, 0.772], ["Sm", 0.0078, 0.6627, 0.935], ["O", 0.0438, 0.2671, 0.8026], ["Ga", 0.6414, 0.1766, 0.9469], ["O", 0.5087, 0.5062, 0.9652], ["O", 0.853, 0.6444, 0.828], ["O", 0.4618, 0.9683, 0.7944], ["O", 0.9999, 0.0029, 0.6318], ["O", 0.4468, 0.5923, 0.916], ["Sm", 0.9366, 0.882, 0.8714], ["O", 0.5384, 0.5244, 0.6935], ["O", 0.8633, 0.2533, 0.6982], ["O", 0.1486, 0.8385, 0.9662], ["O", 0.8539, 0.9995, 0.7306], ["O", 0.8834, 0.0531, 0.8678], ["Ga", 0.2744, 0.8612, 0.8769], ["O", 0.7503, 0.1533, 0.7584], ["O", 0.7683, 0.1813, 0.8179], ["O", 0.0039, 0.5009, 0.6328], ["O", 0.8068, 0.5318, 0.9103], ["Ga", 0.3459, 0.4983, 0.9484], ["O", 0.2666, 0.1754, 0.8164], ["O", 0.0873, 0.7836, 0.8631], ["Ga", 0.9272, 0.3554, 0.8033], ["O", 0.3531, 0.1457, 0.7491], ["O", 0.2688, 0.3943, 0.8554], ["O", 0.6345, 0.9391, 0.9091], ["O", 0.3142, 0.1504, 0.6313], ["O", 0.0255, 0.477, 0.8352], ["O", 0.131, 0.7544, 0.8005], ["Sm", 0.0228, 0.2819, 0.8577], ["O", 0.1843, 0.3313, 0.6319], ["Sm", 0.6818, 0.2179, 0.6626], ["Sm", 0.4229, 0.8158, 0.9285], ["O", 0.1868, 0.0525, 0.6884], ["O", 0.6734, 0.8278, 0.9623], ["Sm", 0.2923, 0.3967, 0.8066], ["O", 0.3337, 0.6572, 0.9649], ["O", 0.6469, 0.8291, 0.6344], ["O", 0.5002, 0.2454, 0.6865], ["O", 0.4103, 0.7063, 0.7045], ["O", 0.8055, 0.1601, 0.9626], ["O", 0.5328, 0.557, 0.8232], ["O", 0.185, 0.3436, 0.9629], ["Ga", 0.5041, 0.8307, 0.8079], ["O", 0.5519, 0.8465, 0.8457], ["O", 0.413, 0.0287, 0.8604], ["Sm", 0.0482, 0.358, 0.6648], ["O", 0.6541, 0.341, 0.6304], ["O", 0.1779, 0.5506, 0.7456], ["Sm", 0.9148, 0.6841, 0.7767], ["Ga", 0.6322, 0.4251, 0.7024], ["Sm", 0.9984, 0.9119, 0.7189], ["Ga", 0.0297, 0.6482, 0.8347], ["Sm", 0.8757, 0.0386, 0.7786], ["O", 0.688, 0.6799, 0.8761], ["O", 0.0092, 0.5111, 0.9638], ["Ga", 0.1471, 0.9963, 0.6503], ["O", 0.6701, 0.403, 0.74], ["O", 0.0066, 0.0215, 0.9644], ["Ga", 0.6332, 0.6495, 0.7854], ["O", 0.8437, 0.1929, 0.6342], ["O", 0.6679, 0.3364, 0.9656], ["Sm", 0.3519, 0.5042, 0.7239], ["O", 0.5819, 0.0258, 0.6974], ["O", 0.3246, 0.6652, 0.6322], ["O", 0.3439, 0.6501, 0.7984], ["O", 0.42, 0.4379, 0.7651], ["Sm", 0.3763, 0.039, 0.7104], ["O", 0.3203, 0.719, 0.8848], ["O", 0.506, 0.5064, 0.6322], ["Sm", 0.1794, 0.022, 0.9343], ["Sm", 0.655, 0.0567, 0.8684], ["Sm", 0.6841, 0.6358, 0.9274], ["Ga", 0.7283, 0.36, 0.8914], ["Sm", 0.6963, 0.6837, 0.659], ["O", 0.8364, 0.6642, 0.9645], ["Sm", 0.0031, 0.662, 0.6648], ["O", 0.7999, 0.4678, 0.6845], ["O", 0.9188, 0.476, 0.7773], ["O", 0.9651, 0.6885, 0.732], ["Sm", 0.3632, 0.3298, 0.6624], ["O", 0.1533, 0.8412, 0.6319], ["O", 0.0843, 0.5467, 0.6928], ["Ga", 0.2358, 0.7034, 0.7142], ["O", 0.5134, 0.0177, 0.6333], ["O", 0.2752, 0.839, 0.7462], ["O", 0.257, 0.8352, 0.6846], ["O", 0.8479, 0.2901, 0.8803], ["Ga", 0.506, 0.323, 0.7626], ["O", 0.6015, 0.3732, 0.8641], ["O", 0.1675, 0.0785, 0.8877], ["Ga", 0.7488, 0.0868, 0.7197], ["O", 0.5015, 0.0008, 0.964], ["O", 0.5983, 0.186, 0.9095], ["Sm", 0.8318, 0.0022, 0.9335]]}, "structure_after_r2scan": {"lattice_angstrom": [[9.228, 5.328, 0.0], [-9.228, 5.328, 0.0], [0.0, 0.0, 45.957]], "sites_fractional": [["Si", 0.9981, 0.4955, 0.5966], ["Si", 0.1661, 0.8314, 0.5954], ["Si", 0.9977, 0.9972, 0.5964], ["Si", 0.1743, 0.3302, 0.5954], ["Si", 0.3269, 0.6594, 0.5963], ["Si", 0.3306, 0.1616, 0.5941], ["Si", 0.5018, 0.503, 0.5961], ["Si", 0.6613, 0.8356, 0.5975], ["Si", 0.5017, 0.004, 0.5971], ["Si", 0.6626, 0.335, 0.5966], ["Si", 0.8366, 0.6644, 0.5954], ["Si", 0.8372, 0.1694, 0.5975], ["C", 0.1632, 0.6639, 0.5827], ["C", 0.334, 0.9972, 0.5821], ["C", 0.1643, 0.1612, 0.5815], ["C", 0.3354, 0.4999, 0.5819], ["C", 0.4954, 0.8323, 0.5835], ["C", 0.4965, 0.3328, 0.5824], ["C", 0.6694, 0.6702, 0.5834], ["C", 0.8313, 0.9996, 0.5839], ["C", 0.6687, 0.1689, 0.5834], ["C", 0.8324, 0.4969, 0.5824], ["C", 0.0006, 0.8328, 0.5821], ["C", 0.0046, 0.3325, 0.5831], ["Si", 0.1658, 0.6661, 0.5416], ["Si", 0.3336, 0.9991, 0.5413], ["Si", 0.1658, 0.1655, 0.5411], ["Si", 0.3338, 0.5001, 0.5413], ["Si", 0.499, 0.8332, 0.5421], ["Si", 0.4993, 0.3334, 0.5415], ["Si", 0.6672, 0.6678, 0.5419], ["Si", 0.8329, 0.9999, 0.5422], ["Si", 0.6673, 0.1671, 0.5421], ["Si", 0.8333, 0.4991, 0.5416], ["Si", 0.0002, 0.8333, 0.5414], ["Si", 0.0008, 0.3332, 0.5419], ["C", 0.1667, 0.5, 0.5279], ["C", 0.3333, 0.8333, 0.5279], ["C", 0.1667, 1.0, 0.5279], ["C", 0.3333, 0.3333, 0.5279], ["C", 0.5, 0.6667, 0.5279], ["C", 0.5, 0.1667, 0.5279], ["C", 0.6667, 0.5, 0.5279], ["C", 0.8333, 0.8333, 0.5279], ["C", 0.6667, 1.0, 0.5279], ["C", 0.8333, 0.3333, 0.5279], ["C", 0.0, 0.6667, 0.5279], ["C", 0.0, 0.1667, 0.5279], ["Si", 0.1667, 0.5, 0.4867], ["Si", 0.3333, 0.8333, 0.4867], ["Si", 0.1667, 1.0, 0.4867], ["Si", 0.3333, 0.3333, 0.4867], ["Si", 0.5, 0.6667, 0.4867], ["Si", 0.5, 0.1667, 0.4867], ["Si", 0.6667, 0.5, 0.4867], ["Si", 0.8333, 0.8333, 0.4867], ["Si", 0.6667, 1.0, 0.4867], ["Si", 0.8333, 0.3333, 0.4867], ["Si", 0.0, 0.6667, 0.4867], ["Si", 0.0, 0.1667, 0.4867], ["C", 0.1667, 0.6667, 0.473], ["C", 0.3333, 0.0, 0.473], ["C", 0.1667, 0.1667, 0.473], ["C", 0.3333, 0.5, 0.473], ["C", 0.5, 0.8333, 0.473], ["C", 0.5, 0.3333, 0.473], ["C", 0.6667, 0.6667, 0.473], ["C", 0.8333, 0.0, 0.473], ["C", 0.6667, 0.1667, 0.473], ["C", 0.8333, 0.5, 0.473], ["C", 0.0, 0.8333, 0.473], ["C", 0.0, 0.3333, 0.473], ["Si", 0.1667, 0.6667, 0.4319], ["Si", 0.3333, 0.0, 0.4319], ["Si", 0.1667, 0.1667, 0.4319], ["Si", 0.3333, 0.5, 0.4319], ["Si", 0.5, 0.8333, 0.4319], ["Si", 0.5, 0.3333, 0.4319], ["Si", 0.6667, 0.6667, 0.4319], ["Si", 0.8333, 0.0, 0.4319], ["Si", 0.6667, 0.1667, 0.4319], ["Si", 0.8333, 0.5, 0.4319], ["Si", 0.0, 0.8333, 0.4319], ["Si", 0.0, 0.3333, 0.4319], ["C", 1.0, 0.5, 0.4184], ["C", 0.1667, 0.8333, 0.4184], ["C", 0.0, 0.0, 0.4184], ["C", 0.1667, 0.3333, 0.4184], ["C", 0.3333, 0.6667, 0.4184], ["C", 0.3333, 0.1667, 0.4184], ["C", 0.5, 0.5, 0.4184], ["C", 0.6667, 0.8333, 0.4184], ["C", 0.5, 1.0, 0.4184], ["C", 0.6667, 0.3333, 0.4184], ["C", 0.8333, 0.6667, 0.4184], ["C", 0.8333, 0.1667, 0.4184], ["Si", 1.0, 0.5, 0.3772], ["Si", 0.1667, 0.8333, 0.3772], ["Si", 0.0, 0.0, 0.3772], ["Si", 0.1667, 0.3333, 0.3772], ["Si", 0.3333, 0.6667, 0.3772], ["Si", 0.3333, 0.1667, 0.3772], ["Si", 0.5, 0.5, 0.3772], ["Si", 0.6667, 0.8333, 0.3772], ["Si", 0.5, 1.0, 0.3772], ["Si", 0.6667, 0.3333, 0.3772], ["Si", 0.8333, 0.6667, 0.3772], ["Si", 0.8333, 0.1667, 0.3772], ["C", 0.1667, 0.6667, 0.3634], ["C", 0.3333, 0.0, 0.3634], ["C", 0.1667, 0.1667, 0.3634], ["C", 0.3333, 0.5, 0.3634], ["C", 0.5, 0.8333, 0.3634], ["C", 0.5, 0.3333, 0.3634], ["C", 0.6667, 0.6667, 0.3634], ["C", 0.8333, 0.0, 0.3634], ["C", 0.6667, 0.1667, 0.3634], ["C", 0.8333, 0.5, 0.3634], ["C", 0.0, 0.8333, 0.3634], ["C", 0.0, 0.3333, 0.3634], ["H", 0.1667, 0.6667, 0.3401], ["H", 0.3333, 0.0, 0.3401], ["H", 0.1667, 0.1667, 0.3401], ["H", 0.3333, 0.5, 0.3401], ["H", 0.5, 0.8333, 0.3401], ["H", 0.5, 0.3333, 0.3401], ["H", 0.6667, 0.6667, 0.3401], ["H", 0.8333, 0.0, 0.3401], ["H", 0.6667, 0.1667, 0.3401], ["H", 0.8333, 0.5, 0.3401], ["H", 0.0, 0.8333, 0.3401], ["H", 0.0, 0.3333, 0.3401], ["Si", 0.0015, 0.5006, 0.9988], ["Si", 0.1659, 0.8352, 0.0006], ["Si", 0.0028, 0.0023, 0.0005], ["Si", 0.1669, 0.331, 0.9991], ["Si", 0.3318, 0.6657, 0.0008], ["Si", 0.3382, 0.1698, 0.0002], ["Si", 0.5031, 0.4997, 0.0016], ["Si", 0.6671, 0.8307, 0.9988], ["Si", 0.4976, 0.9978, 0.001], ["Si", 0.668, 0.3374, 0.0009], ["Si", 0.8365, 0.667, 0.0001], ["Si", 0.8299, 0.1671, 0.9997], ["C", 0.1671, 0.6675, 0.0136], ["C", 0.3338, 0.0004, 0.014], ["C", 0.1691, 0.1679, 0.0137], ["C", 0.3332, 0.4991, 0.0136], ["C", 0.5008, 0.832, 0.0131], ["C", 0.5021, 0.335, 0.0147], ["C", 0.6691, 0.6676, 0.0136], ["C", 0.8325, 0.0004, 0.0126], ["C", 0.665, 0.1667, 0.0138], ["C", 0.8361, 0.5011, 0.0138], ["C", 0.9998, 0.8348, 0.0141], ["C", 0.9998, 0.332, 0.0123], ["Si", 0.1664, 0.6667, 0.0547], ["Si", 0.3333, 0.0, 0.0549], ["Si", 0.1672, 0.167, 0.0547], ["Si", 0.3328, 0.4993, 0.0548], ["Si", 0.5002, 0.8329, 0.0547], ["Si", 0.5003, 0.3335, 0.0552], ["Si", 0.6674, 0.6671, 0.0548], ["Si", 0.8329, 0.9999, 0.0544], ["Si", 0.6663, 0.1667, 0.0549], ["Si", 0.834, 0.5003, 0.0547], ["Si", 0.9998, 0.8334, 0.0549], ["Si", 0.9998, 0.3329, 0.0542], ["C", 0.1667, 0.5, 0.0684], ["C", 0.3333, 0.8333, 0.0684], ["C", 0.1667, 1.0, 0.0684], ["C", 0.3333, 0.3333, 0.0684], ["C", 0.5, 0.6667, 0.0684], ["C", 0.5, 0.1667, 0.0684], ["C", 0.6667, 0.5, 0.0684], ["C", 0.8333, 0.8333, 0.0684], ["C", 0.6667, 1.0, 0.0684], ["C", 0.8333, 0.3333, 0.0684], ["C", 0.0, 0.6667, 0.0684], ["C", 0.0, 0.1667, 0.0684], ["Si", 0.1667, 0.5, 0.1096], ["Si", 0.3333, 0.8333, 0.1096], ["Si", 0.1667, 1.0, 0.1096], ["Si", 0.3333, 0.3333, 0.1096], ["Si", 0.5, 0.6667, 0.1096], ["Si", 0.5, 0.1667, 0.1096], ["Si", 0.6667, 0.5, 0.1096], ["Si", 0.8333, 0.8333, 0.1096], ["Si", 0.6667, 1.0, 0.1096], ["Si", 0.8333, 0.3333, 0.1096], ["Si", 0.0, 0.6667, 0.1096], ["Si", 0.0, 0.1667, 0.1096], ["C", 0.1667, 0.6667, 0.1233], ["C", 0.3333, 0.0, 0.1233], ["C", 0.1667, 0.1667, 0.1233], ["C", 0.3333, 0.5, 0.1233], ["C", 0.5, 0.8333, 0.1233], ["C", 0.5, 0.3333, 0.1233], ["C", 0.6667, 0.6667, 0.1233], ["C", 0.8333, 0.0, 0.1233], ["C", 0.6667, 0.1667, 0.1233], ["C", 0.8333, 0.5, 0.1233], ["C", 0.0, 0.8333, 0.1233], ["C", 0.0, 0.3333, 0.1233], ["Si", 0.1667, 0.6667, 0.1644], ["Si", 0.3333, 0.0, 0.1644], ["Si", 0.1667, 0.1667, 0.1644], ["Si", 0.3333, 0.5, 0.1644], ["Si", 0.5, 0.8333, 0.1644], ["Si", 0.5, 0.3333, 0.1644], ["Si", 0.6667, 0.6667, 0.1644], ["Si", 0.8333, 0.0, 0.1644], ["Si", 0.6667, 0.1667, 0.1644], ["Si", 0.8333, 0.5, 0.1644], ["Si", 0.0, 0.8333, 0.1644], ["Si", 0.0, 0.3333, 0.1644], ["C", 1.0, 0.5, 0.1779], ["C", 0.1667, 0.8333, 0.1779], ["C", 0.0, 0.0, 0.1779], ["C", 0.1667, 0.3333, 0.1779], ["C", 0.3333, 0.6667, 0.1779], ["C", 0.3333, 0.1667, 0.1779], ["C", 0.5, 0.5, 0.1779], ["C", 0.6667, 0.8333, 0.1779], ["C", 0.5, 1.0, 0.1779], ["C", 0.6667, 0.3333, 0.1779], ["C", 0.8333, 0.6667, 0.1779], ["C", 0.8333, 0.1667, 0.1779], ["Si", 1.0, 0.5, 0.2191], ["Si", 0.1667, 0.8333, 0.2191], ["Si", 0.0, 0.0, 0.2191], ["Si", 0.1667, 0.3333, 0.2191], ["Si", 0.3333, 0.6667, 0.2191], ["Si", 0.3333, 0.1667, 0.2191], ["Si", 0.5, 0.5, 0.2191], ["Si", 0.6667, 0.8333, 0.2191], ["Si", 0.5, 1.0, 0.2191], ["Si", 0.6667, 0.3333, 0.2191], ["Si", 0.8333, 0.6667, 0.2191], ["Si", 0.8333, 0.1667, 0.2191], ["C", 0.1667, 0.6667, 0.2329], ["C", 0.3333, 0.0, 0.2329], ["C", 0.1667, 0.1667, 0.2329], ["C", 0.3333, 0.5, 0.2329], ["C", 0.5, 0.8333, 0.2329], ["C", 0.5, 0.3333, 0.2329], ["C", 0.6667, 0.6667, 0.2329], ["C", 0.8333, 0.0, 0.2329], ["C", 0.6667, 0.1667, 0.2329], ["C", 0.8333, 0.5, 0.2329], ["C", 0.0, 0.8333, 0.2329], ["C", 0.0, 0.3333, 0.2329], ["H", 0.1667, 0.6667, 0.2562], ["H", 0.3333, 0.0, 0.2562], ["H", 0.1667, 0.1667, 0.2562], ["H", 0.3333, 0.5, 0.2562], ["H", 0.5, 0.8333, 0.2562], ["H", 0.5, 0.3333, 0.2562], ["H", 0.6667, 0.6667, 0.2562], ["H", 0.8333, 0.0, 0.2562], ["H", 0.6667, 0.1667, 0.2562], ["H", 0.8333, 0.5, 0.2562], ["H", 0.0, 0.8333, 0.2562], ["H", 0.0, 0.3333, 0.2562], ["O", 0.256, 0.8827, 0.9129], ["O", 0.9142, 0.8402, 0.9149], ["Sm", 0.3656, 0.2098, 0.8584], ["Sm", 0.4297, 0.8166, 0.6609], ["Ga", 0.244, 0.6798, 0.7764], ["O", 0.5572, 0.2479, 0.7968], ["O", 0.2343, 0.3449, 0.691], ["Sm", 0.4624, 0.6291, 0.8663], ["Sm", 0.278, 0.992, 0.7935], ["O", 0.6729, 0.7972, 0.7835], ["O", 0.847, 0.6608, 0.6309], ["O", 0.349, 0.1752, 0.9652], ["Ga", 0.6865, 0.5144, 0.8471], ["Ga", 0.6462, 0.1462, 0.7873], ["O", 0.9014, 0.7744, 0.6861], ["Sm", 0.9302, 0.413, 0.7304], ["O", 0.0205, 0.9061, 0.7743], ["Sm", 0.0131, 0.6635, 0.9335], ["O", 0.0382, 0.2494, 0.7916], ["Ga", 0.6422, 0.1735, 0.9494], ["O", 0.5038, 0.5027, 0.9656], ["O", 0.8578, 0.6188, 0.8277], ["O", 0.4885, 0.9613, 0.7923], ["O", 0.0005, 0.9912, 0.6323], ["O", 0.4304, 0.5745, 0.9152], ["Sm", 0.9094, 0.8397, 0.8681], ["O", 0.5594, 0.5322, 0.6947], ["O", 0.8788, 0.2284, 0.6975], ["O", 0.16, 0.8399, 0.9653], ["O", 0.8642, 0.9825, 0.7303], ["O", 0.9007, 0.0458, 0.8615], ["Ga", 0.264, 0.8508, 0.8737], ["O", 0.7515, 0.148, 0.7547], ["O", 0.7699, 0.1563, 0.817], ["O", 0.996, 0.4877, 0.6324], ["O", 0.7979, 0.5091, 0.9112], ["Ga", 0.3402, 0.4942, 0.9496], ["O", 0.258, 0.1704, 0.8157], ["O", 0.0669, 0.7373, 0.8666], ["Ga", 0.9343, 0.3304, 0.8066], ["O", 0.3588, 0.1425, 0.7522], ["O", 0.2905, 0.3961, 0.853], ["O", 0.647, 0.8949, 0.9034], ["O", 0.3201, 0.1419, 0.6298], ["O", 0.0444, 0.4487, 0.8372], ["O", 0.1372, 0.7237, 0.8028], ["Sm", 0.0669, 0.268, 0.8732], ["O", 0.1996, 0.3227, 0.6302], ["Sm", 0.6922, 0.2118, 0.6621], ["Sm", 0.4356, 0.8218, 0.9274], ["O", 0.2068, 0.0576, 0.6862], ["O", 0.6681, 0.8256, 0.9623], ["Sm", 0.2643, 0.3747, 0.8047], ["O", 0.3338, 0.657, 0.9644], ["O", 0.6432, 0.8364, 0.6335], ["O", 0.5219, 0.2523, 0.6931], ["O", 0.4038, 0.7105, 0.7061], ["O", 0.8068, 0.1597, 0.9632], ["O", 0.545, 0.5156, 0.8232], ["O", 0.1785, 0.3369, 0.9628], ["Ga", 0.5344, 0.8324, 0.8051], ["O", 0.5986, 0.8393, 0.841], ["O", 0.3471, 0.9964, 0.8472], ["Sm", 0.0594, 0.3453, 0.6621], ["O", 0.6472, 0.3399, 0.6316], ["O", 0.1825, 0.531, 0.7505], ["Sm", 0.9014, 0.6489, 0.7748], ["Ga", 0.6551, 0.4381, 0.7059], ["Sm", 0.0305, 0.9097, 0.7186], ["Ga", 0.0315, 0.6151, 0.8355], ["Sm", 0.8893, 0.0181, 0.778], ["O", 0.6861, 0.6433, 0.875], ["O", 0.0087, 0.5079, 0.9637], ["Ga", 0.1582, 0.9937, 0.6486], ["O", 0.6873, 0.4483, 0.7463], ["O", 0.0081, 0.0125, 0.9649], ["Ga", 0.5684, 0.6063, 0.7888], ["O", 0.848, 0.1824, 0.6331], ["O", 0.6664, 0.3364, 0.9654], ["Sm", 0.3589, 0.5043, 0.7219], ["O", 0.5891, 0.0128, 0.6968], ["O", 0.3091, 0.642, 0.6315], ["O", 0.3802, 0.6443, 0.798], ["O", 0.4446, 0.4487, 0.7669], ["Sm", 0.3927, 0.0333, 0.713], ["O", 0.3406, 0.735, 0.8802], ["O", 0.5125, 0.5145, 0.6318], ["Sm", 0.1908, 0.0347, 0.9347], ["Sm", 0.6875, 0.05, 0.8655], ["Sm", 0.6772, 0.623, 0.9291], ["Ga", 0.7379, 0.3355, 0.8952], ["Sm", 0.703, 0.6978, 0.6583], ["O", 0.8403, 0.6656, 0.9646], ["Sm", 0.0065, 0.649, 0.6658], ["O", 0.8137, 0.4483, 0.6898], ["O", 0.9055, 0.4428, 0.7815], ["O", 0.0059, 0.6701, 0.7335], ["Sm", 0.3874, 0.3238, 0.6614], ["O", 0.165, 0.8353, 0.632], ["O", 0.102, 0.5294, 0.6945], ["Ga", 0.2211, 0.695, 0.7174], ["O", 0.5087, 0.0162, 0.6331], ["O", 0.2908, 0.8312, 0.7502], ["O", 0.2363, 0.8263, 0.6885], ["O", 0.868, 0.2708, 0.888], ["Ga", 0.5139, 0.3143, 0.7642], ["O", 0.6235, 0.3366, 0.8633], ["O", 0.182, 0.1451, 0.8913], ["Ga", 0.7556, 0.0642, 0.7178], ["O", 0.5019, 0.9971, 0.9646], ["O", 0.6017, 0.1533, 0.9104], ["Sm", 0.8369, 0.9999, 0.9345]]}, "definitions": "The barrier for holes is the channel's valence edge less the insulator's, and that for electrons is the insulator's conduction edge less the channel's. By our own rule, the glass's valence edge passes over one filled level for every 20 anions, which in oxides usually puts it 0.2 to 0.7 eV under the highest, and with nitrogen can put it further. Its conduction edge passes over up to as many empty levels that are spread over fewer than ten atoms.", "run_times": ["r²SCAN and HSE06 on the channel's crystal in our DFT code (8 atoms): 8 s on 16 vCPUs (Intel Xeon).", "melt, quench and vibrations of the glass with PET-MAD, 6 runs (105 atoms): 1,373 to 2,282 s each on 4 vCPUs (AMD EPYC).", "r²SCAN relaxation of the glass in our DFT code, 6 runs (105 atoms): 150 to 548 s each on 16 vCPUs (AMD EPYC, Intel Xeon).", "levels of the glass in our DFT code, once with HSE06 and twice with dielectric-dependent PBE0, 6 runs (105 atoms): 307 to 929 s each on 16 vCPUs (AMD EPYC, Intel Xeon).", "melt and quench of the insulator on the channel with PET-MAD, 10 runs (280 atoms): 977 to 1,417 s each on 16 vCPUs (AMD EPYC, Intel Xeon).", "r²SCAN relaxation of the stack in our DFT code, 10 runs (376 atoms): 235 to 572 s each on 16 vCPUs (AMD EPYC, Intel Xeon)."]}